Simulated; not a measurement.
{"formula": "Mo0.889W0.111Se2", "space_group": "P6_3/mmc", "property": "random alloy", "of": {"alloy": "Mo1-xWxSe2", "x": 0.111}, "method": {"name": "r²SCAN+rVV10 on a special quasirandom cell of 108 atoms, at 0 K and without the entropy of mixing; the gap is HSE06's without spin–orbit coupling, self-consistent on one k-point, plus what a dense mesh adds in the end members, and with degenerate band edges averaged", "program": "The DFT code, and icet 4.0 for the arrangement", "known_error": "In our tests on 150 semiconductors to which it gave 1 to 4 eV, HSE06 missed the measured gap by 0.3 eV on average, and was up to about 1 eV too narrow in ionic ones."}, "notes": ["In our tests two codes' mixing energies differed by up to 1.3 meV per atom, which here would be 0.04 eV in the interaction parameter.", "The cell holds only 4 W atoms, so it is a rough stand-in for a random alloy, above all for the bowing.", "The distances are means over each shared site's 6 nearest atoms.", "The formation energy is relative to bcc Mo, bcc W and trigonal Se.", "Our list of phases has no other structure of this formula, so none was compared.", "Coordinates of k are in the reciprocal axes of the conventional cell."], "structure": {"cell": {"a": 3.305, "c": 13.099}, "sites": [[{"Mo": 0.889, "W": 0.111}, "2c", "1/3", "2/3", 0.25], ["Se", "4f", "1/3", "2/3", 0.6234]], "relaxed_in": "r²SCAN+rVV10", "starting_structure": "one between the relaxed MoSe2 and WSe2, both begun in the structure of MoSe2, which is a calculated one from the Materials Project"}, "values": {"band_gap_eV": 1.4, "band_gap_with_spin_orbit_eV": 1.39, "gap_type": "indirect", "valence_top_at": "Γ", "conduction_bottom_at": "near k = (0.18, 0.18, 0)", "least_direct_gap_eV": 1.83, "gaps_to_the_conduction_edge_at_other_points_eV": {"K": 1.56}, "bowing_at_this_x_eV": 0.01, "end_members_gaps_in_this_structure_eV": {"MoSe2": 1.39, "WSe2": 1.5}, "mixing_energy_meV_per_atom": -0.5, "interaction_parameter_eV_per_shared_site": -0.016, "formation_energy_eV_per_atom": -0.74, "density_g_per_cm3": 7.07, "volume_Å3_per_atom": 20.65, "volume_above_vegards_law_percent": 0.0, "mean_nearest_neighbour_distances_Å": {"Mo–Se": 2.53, "W–Se": 2.53}}, "ground_state": {"method": "r²SCAN+rVV10", "program": "dft", "energy_above_hull_meV_per_atom": 0}, "notes_on_the_results": {"notes": ["The structure is the supercell's average, in MoSe2's symmetry, and the atoms lie up to 0.01 Å from its sites. A learned potential took the relaxation's first steps, and DFT finished it."]}, "run_times": {"this_property": ["r²SCAN+rVV10 single point, 4 runs (6 atoms): from 15 s (144 k-points) to 26 s (98 k-points, spin-polarised) on 4 vCPUs, summing to 76 s.", "r²SCAN+rVV10 relaxation, 6 runs (6 atoms): from 12 s (98 k-points, 2 steps) to 2.2 min (98 k-points, 12 steps) on 4 vCPUs, summing to 4.8 min.", "r²SCAN+rVV10 relaxation (108 atoms, 2×2×2 k-mesh, 6 steps): 29 min on 16 vCPUs (AMD EPYC).", "r²SCAN+rVV10 single point with band energies, 7 runs (6 atoms): from 7 s (300 k-points, bands at 8 k-points) to 14 s (98 k-points, bands at 70 k-points) on 4 vCPUs, summing to 73 s.", "r²SCAN+rVV10 single point with band energies (108 atoms, 1 k-point, bands at 5 k-points): 8.2 min on 16 vCPUs (Intel Xeon).", "The learned potential PET-MAD, first guess at the structure, which DFT may not use (6 atoms): 13 s on 4 vCPUs (Intel Xeon).", "The learned potential PET-MAD, relaxations of the shaken end members, with the choice of their supercell (108 atoms): 33 s on 4 vCPUs (Intel Xeon).", "HSE06 single point with band energies, 4 runs (6 atoms, bands at 3 k-points): from 32 s to 64 s (both of those: 128 k-points) on 16 vCPUs, summing to 3.1 min.", "icet and the learned potential PET-MAD, search for a special quasirandom structure, and its relaxation to start DFT from (108 atoms): 25 s on 4 vCPUs (Intel Xeon).", "r²SCAN+rVV10+SOC single point with band energies, 2 runs (6 atoms, 18 k-points, bands at 3 k-points): 32 to 45 s each on 4 vCPUs.", "r²SCAN+rVV10+SOC single point with band energies (108 atoms, 1 k-point, bands at 2 k-points): 72 min on 32 vCPUs (AMD EPYC).", "HSE06 single point with unfolded bands (108 atoms, 1 k-point, bands at 3 k-points): 88 min on 32 vCPUs (AMD EPYC).", "Together these used 97 vCPU-hours.", "Its runs, timed or not, include those on its pure end members."]}}